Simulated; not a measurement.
{"formula": "MgIn2Sn5", "space_group": "Imm2", "property": "Bader charges", "method": {"name": "r²SCAN, with Bader's analysis of the density", "program": "our DFT code", "known_error": "In our tests on over 100 crystals, our DFT code's and VASP's mean charges of an element differed by 0.01 e in the median, and by about 0.3 e at most, in perchlorates, where our DFT code's match a calculation with all the electrons."}, "notes": ["Sites are numbered by element in the order of the structure's list, and are given only where an element's atoms differ by 0.05 e or more.", "A Bader charge is not an oxidation state: in a salt it's usually smaller, and in an alloy it also counts how the atoms share the space.", "Our own script averages the atoms' charges, and gives any maximum of the density on a bond between two like atoms of a non-metal or metalloid to those atoms.", "Electrons between the atoms, as in an electride, count as an atom's unless the density has a maximum there.", "The values leave out spin–orbit coupling.", "The remaining notes are on the crystal's structure and ground state.", "r²SCAN puts grey tin, the reference for Sn, about 0.1 eV per atom too far below white tin, the metal (against the real difference in Mehl et al., arXiv:2010.07168). So a metal's formation energy can be about 0.1 eV too high for each Sn atom, as our fit to measured intermetallics also finds, with a wide scatter. That changes its energy above the hull only where elemental Sn is a competing phase."], "structure": {"cell": {"a": 6.82, "b": 9.148, "c": 6.73}, "sites": [["Mg", "2a", 0, 0, 0], ["In", "2b", 0, 0.5, 0.0174], ["In", "2b", 0, 0.5, 0.4943], ["Sn", "2a", 0, 0, 0.4769], ["Sn", "8e", 0.2349, 0.2512, 0.7474]], "relaxed_in": "r²SCAN", "starting_structure": "a calculated one from the Alexandria database"}, "values": {"mean_charges_e": {"Mg": 1.44, "In": 0.04, "Sn": -0.3}, "charges_of_unlike_sites_e": {"In1": 0.11, "In2": -0.03, "Sn1": -0.24, "Sn2": -0.32}, "mean_basin_volumes_Å3": {"Mg": 9.0, "In": 25.5, "Sn": 30.0}}, "ground_state": {"method": "r²SCAN", "program": "our DFT code", "energy_above_hull_meV_per_atom": 158, "magnetic_order": "none"}, "run_times": {"this_property": ["Our DFT code, r²SCAN single point with Bader charges (8 atoms, 432 k-points): 38 s on 4 vCPUs (AMD EPYC)."]}}